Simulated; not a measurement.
{"formula": "CuCd2GaSe4", "space_group": "I-42m", "property": "Seebeck coefficient against doping and temperature", "of": {"carriers": "electrons"}, "method": {"name": "Boltzmann equation at a constant relaxation time, on r²SCAN's bands with spin–orbit coupling and without rVV10", "program": "The DFT code and BoltzTraP2 26.3.1", "known_error": "In our tests on 18 doped crystals with gaps under 1 eV in r²SCAN, it missed 76 measured coefficients by 24 μV/K in the median, and nine in ten by under 100."}, "notes": ["BoltzTraP2 interpolated the bands from 107 k-points that symmetry leaves distinct, and misses further points near the edges by about 2 meV.", "The undoped values hang on the gap, and the coefficient above all on the assumption that electrons and holes have the same relaxation time. At 300 and 600 K they hold only for a perfect crystal, since a real one's defects can outnumber so few carriers. At 300 K the coefficient can be tens of μV/K off, since the sums count no state over 18 kT from the Fermi level.", "Each mass is that of one parabolic band with as many electrons and the same conductivity or Seebeck coefficient. Those are of the electrons alone, and count the undoped crystal's own among them.", "The values without an axis are for grains of all orientations side by side.", "While one sign of carrier conducts, the coefficient depends on how the relaxation time changes with energy, and not on its length. The second set of values has scattering in proportion to the density of states, which in doped crystals missed measurements by more, nearly always falling short, and sometimes had the wrong sign.", "The highest power factor is sought among the dopings of 10¹⁷ to 10²¹ per cm³ that give the coefficient the carriers' own sign, and leave the Fermi level within 0.5 eV of the gap.", "Doping only moves the Fermi level in the static crystal's bands, which is crude at 10²¹ per cm³. Phonon drag and polarons are left out, and whether the crystal can be so doped or so heated isn't calculated.", "The remaining notes are on the crystal's structure and ground state.", "r²SCAN+rVV10 puts Cu's and Ag's filled d levels too high, so such a compound's gap is typically 0.6 to 1.1 eV too narrow, and can close."], "caution": "Some of these results are doubtful; see the notes after them.", "structure": {"cell": {"a": 5.802, "c": 11.782}, "sites": [["Cu", "2a", 0, 0, 0], ["Cd", "4d", 0, 0.5, 0.25], ["Ga", "2b", 0, 0, 0.5], ["Se", "8i", 0.2499, 0.2499, 0.3895]], "relaxed_in": "r²SCAN+rVV10", "starting_structure": "a calculated one from the Materials Project"}, "values": {"net_doping_per_cm3": [1e+18, 1e+19, 1e+20, 1e+21], "seebeck_coefficient_microvolt_per_K": {"300 K": [-185, -61, null, null], "600 K": [-275, -116, null, null], "900 K": [-264, -162, null, null]}, "seebeck_coefficient_with_scattering_by_density_of_states_microvolt_per_K": {"300 K": [-131, -24, null, null], "600 K": [-211, -58, null, null], "900 K": [-223, -92, null, null]}, "seebeck_coefficient_by_axis_microvolt_per_K": {"a": {"300 K": [-185, -61, null, null], "600 K": [-276, -116, null, null], "900 K": [-266, -162, null, null]}, "c": {"300 K": [-184, -61, null, null], "600 K": [-275, -116, null, null], "900 K": [-259, -162, null, null]}}, "conductivity_over_relaxation_time_1e18_per_ohm_m_s": {"300 K": [0.3, 2.4, null, null], "600 K": [0.26, 2.2, null, null], "900 K": [0.39, 2.0, null, null]}, "conductivity_over_relaxation_time_by_axis_1e18_per_ohm_m_s": {"a": {"300 K": [0.3, 2.4, null, null], "600 K": [0.27, 2.2, null, null], "900 K": [0.39, 2.1, null, null]}, "c": {"300 K": [0.29, 2.3, null, null], "600 K": [0.25, 2.1, null, null], "900 K": [0.38, 2.0, null, null]}}, "undoped_seebeck_coefficient_microvolt_per_K": {"300 K": -793, "600 K": -387, "900 K": -256}, "undoped_seebeck_coefficient_with_scattering_by_density_of_states_microvolt_per_K": {"300 K": -901, "600 K": -421, "900 K": -258}, "undoped_seebeck_coefficient_by_axis_microvolt_per_K": {"a": {"300 K": -814, "600 K": -395, "900 K": -260}, "c": {"300 K": -751, "600 K": -369, "900 K": -246}}, "undoped_conductivity_over_relaxation_time_1e18_per_ohm_m_s": {"300 K": 3.3e-05, "600 K": 0.023, "900 K": 0.26}, "undoped_conductivity_over_relaxation_time_by_axis_1e18_per_ohm_m_s": {"a": {"300 K": 3.3e-05, "600 K": 0.023, "900 K": 0.27}, "c": {"300 K": 3.2e-05, "600 K": 0.023, "900 K": 0.26}}, "undoped_carriers_of_each_sign_per_cm3": {"300 K": 97000000000000.0, "600 K": 8e+16, "900 K": 1.1e+18}, "fermi_level_above_the_conduction_band_bottom_eV": {"300 K": [0.03, 0.17, null, null], "600 K": [-0.03, 0.15, null, null], "900 K": [-0.06, 0.12, null, null]}, "conductivity_mass_in_electron_masses": {"300 K": [0.095, 0.12, null, null], "600 K": [0.11, 0.13, null, null], "900 K": [0.12, 0.14, null, null]}, "seebeck_mass_in_electron_masses": {"300 K": [0.084, 0.096, null, null], "600 K": [0.091, 0.1, null, null], "900 K": [0.099, 0.11, null, null]}, "highest_power_factor_over_relaxation_time_1e10_W_per_m_K2_s": {"300 K": 1.1, "600 K": 3.0, "900 K": 5.5}, "doping_at_that_power_factor_per_cm3": {"300 K": 2e+18, "600 K": 7e+18, "900 K": 2e+19}, "seebeck_coefficient_at_that_power_factor_microvolt_per_K": {"300 K": -135, "600 K": -133, "900 K": -126}, "gap_of_these_bands_eV": 0.56}, "ground_state": {"method": "r²SCAN+rVV10", "program": "dft", "energy_above_hull_meV_per_atom": 21, "magnetic_order": "none"}, "notes_on_the_results": {"notes": ["The undoped crystal's own electrons and holes change the coefficient by 10 μV/K or more up to 10¹⁸ per cm³ at 900 K, and the second set's often at heavier doping and lower temperature too. Those values hang on the gap, and on giving electrons and holes the same relaxation time. r²SCAN usually makes a gap too narrow. HSE06 gives these bands a gap of 1.29 eV.", "The bands have a gap of 0.56 eV, against a gap of 0.59 eV without spin–orbit coupling.", "Within 0.3 eV of their bottom, the conduction bands have minima at Γ (one valley).", "A null Seebeck coefficient at one doping is where the Fermi level would lie over 0.5 eV beyond the gap, which wasn't calculated."]}, "run_times": {"this_property": ["r²SCAN single point, 2 runs (8 atoms): 9 s (75 k-points) and 17 s (200 k-points) on 4 vCPUs (AMD EPYC).", "r²SCAN single point with band energies, 2 runs (8 atoms, 147 k-points): 14 s (bands at 3 k-points) and 30 s (bands at 70 k-points) on 4 vCPUs (AMD EPYC).", "r²SCAN+SOC single point with band energies, 4 runs (8 atoms, 5×5×5 k-mesh): from 11 s (bands at 16 k-points) to 39 s (bands at 60 k-points) on 16 vCPUs (AMD EPYC), summing to 97 s.", "BoltzTraP2, band interpolation and Boltzmann transport (8 atoms, 10 bands, 107 irreducible k-points): 7 s on 4 vCPUs (AMD EPYC).", "BoltzTraP2, band interpolation and search for valleys (8 atoms, 10 bands, 107 irreducible k-points): 8 s on 4 vCPUs (AMD EPYC).", "Together these used 32 vCPU-minutes."]}}